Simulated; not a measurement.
{"formula": "Mg2RhIn", "space_group": "P4/mmm", "property": "electric field gradients and quadrupole couplings", "method": {"name": "r²SCAN", "program": "dft", "known_error": "In our tests on 74 crystals, 83 quadrupole couplings of various elements lay typically 10% from the measured ones, and within 25% four times in five, though small ones can be far off."}, "notes": ["The gradients are for atoms at rest. Vzz is the tensor's principal value of largest size. A coupling is the size of eQVzz/h, for the isotope's tabulated quadrupole moment Q (Stone, IAEA, INDC(NDS)-0833, 2021).", "Spin–orbit coupling is left out, which can move the gradients at and beside In. In our tests it moved some heavy elements' by next to nothing, and Bi's in Bi₂Se₃ by over half."], "caution": "Some of these results are doubtful; see the notes after them.", "structure": {"cell": {"a": 3.2, "c": 7.16}, "sites": [["Mg", "2g", 0, 0, 0.1998], ["Rh", "1c", 0.5, 0.5, 0], ["In", "1d", 0.5, 0.5, 0.5]], "relaxed_in": "r²SCAN", "starting_structure": "a calculated one from the Alexandria database"}, "values": {"sites": {"Mg": {"Vzz_1e21_V_per_m2": 0.66, "asymmetry": 0.0, "isotope": "25Mg", "quadrupole_coupling_size_MHz": 3.19, "highest_NQR_line_MHz": 0.957}, "Rh": {"Vzz_1e21_V_per_m2": 6.56, "asymmetry": 0.0}, "In": {"Vzz_1e21_V_per_m2": 1.41, "asymmetry": 0.0, "Vzz_axis": "along c", "isotope": "115In", "quadrupole_coupling_size_MHz": 26.2, "highest_NQR_line_MHz": 4.37}}}, "ground_state": {"method": "r²SCAN", "program": "dft", "energy_above_hull_meV_per_atom": 49, "magnetic_order": "none"}, "notes_on_the_results": {"notes": ["By Löwdin's projections, In's p orbital along the axis of Vzz holds 1.02 electrons, and the two across it 0.84 each on average. These counts move charge from anions to cations, so they compare only between sites with like neighbours, and to about 0.03 electron. In our tests an imbalance of under 0.2 electron followed the gradient poorly.", "At Mg and Rh, a coarser mesh of k-points may change the gradient by up to a quarter, or by 0.04 × 10²¹ V/m² where it is small.", "The remaining notes are on the crystal's structure and ground state.", "Another structure of this formula, one from Alexandria in space group P6_3/mmc, lies 23 meV per atom below the crystal."]}, "run_times": {"this_property": ["r²SCAN single point with electric field gradients (4 atoms, 13,750 k-points): 9 s on 16 vCPUs (AMD EPYC).", "r²SCAN single point with electric field gradients (4 atoms, 5,184 k-points): 17 s on 4 vCPUs (Intel Xeon).", "r²SCAN single point (4 atoms, 2,890 k-points): 8 s on 4 vCPUs (AMD EPYC).", "Together these used 4.1 vCPU-minutes."]}}